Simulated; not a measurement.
{"formula": "TiMnRuGa", "space_group": "F-43m", "property": "magnetic ground state among collinear orders", "method": {"name": "r²SCAN", "program": "dft", "known_error": "On metals of V to Ni other than oxides and halides in our tests, it told rightly whether a magnet has a net moment or is an antiferromagnet in 82 of 96, made strong magnets' net moments 14% too large on average, and gave moments to 13 of 22 that have no magnetic order. Its competing phases and elements may have used any of our builds. Put on one zero, their energies agreed within 0.13 meV per atom in nine of ten, but about one magnetic run in fifty ended in another state."}, "notes": ["The moments are spins alone, and a site's is that within a sphere whose radius is about 0.4 of its atom's shortest bond.", "Plain r²SCAN's moments in the antiferromagnetic metals that we tested were about right where the measured ones are large, but 1 to 2 μB too high where those are about 2 μB or less. Plain r²SCAN also gives moments, small or large, to many metals that have no magnetic order."], "caution": "Some of these results are doubtful; see the notes after them.", "values": {"magnetic_order": "antiferromagnetic", "kind_of_order_is_decided_in_this_method": true, "net_moment_μB_per_formula_unit": 0.0, "site_moments_μB": {"Ti": [0.51, -0.51, 0.25, -0.25], "Mn": [3.35, -3.35, 3.26, -3.26], "Ru": [0.3, -0.3, 0.05, -0.05], "Ga": [0.05, -0.05, 0.02, -0.02]}, "list_of_orders": [{"order": "the ground state's order (spins opposed in 1/4 of the Mn–Mn pairs at 4.31 Å and half at 6.10 Å)", "energy_meV_per_magnetic_atom": -19.1}, {"order": "parallel spins on Mn with Ti opposed", "energy_meV_per_magnetic_atom": 0}, {"order": "spins opposed in half of the Mn–Mn pairs at 4.31 Å and all at 6.10 Å", "energy_meV_per_magnetic_atom": 2.7}, {"order": "spins opposed in 1/3 of the Mn–Mn pairs at 4.31 Å and 1/3 at 6.10 Å", "energy_meV_per_magnetic_atom": 16.6}]}, "structure": {"cell": {"a": 6.074}, "sites": [["Ti", "4a", 0, 0, 0], ["Mn", "4c", 0.25, 0.25, 0.25], ["Ru", "4d", 0.75, 0.75, 0.75], ["Ga", "4b", 0.5, 0.5, 0.5]], "relaxed_in": "r²SCAN", "starting_structure": "a calculated one from the Open Quantum Materials Database"}, "ground_state": {"method": "r²SCAN", "program": "dft", "energy_above_hull_meV_per_atom": 49}, "notes_on_the_results": {"notes": ["By their coarse meshes of k-points, the list's energies can be several meV off.", "Spins are opposed in 1/4 of the Mn–Mn pairs at 4.30 Å and in half at 6.07 Å. The spins form (111) layers 3.5 Å apart, two up and two down.", "This is the lowest state found from seven collinear starts. The list's distances and energies, per Mn, are from rougher runs with fewer k-points, on the structure relaxed from parallel spins. With the two compared states relaxed and with the full k-points, this state lies 31 meV per Mn below the state whose large Mn spins are parallel. The list leaves out further states, from +55 up.", "In its magnetic order, a distortion shifts atoms by up to 0.02 Å, which is averaged out in the structure that is given."]}}